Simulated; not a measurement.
{"material": "amorphous SiO₂/largely crystalline HfO₂ with an oxide layer of 75% Tm and 25% C", "family": "dipole layers between amorphous silica and largely crystalline hafnia", "design": {"dopant": "Tm", "codopant": "C", "share": 25}, "added_cations_1e14_per_cm2": {"C": 1.81, "Tm": 5.44}, "method": "Learned potentials made this structure. NEP89 quenched the two films, and PET-MAD relaxed them, and then, with every mass set to 25 u, melted the middle of the stack at 5000 K, held it at 3200 K for 4.5 ps, cooled it to 1400 K in 9 ps and then to 100 K, and relaxed it. r²SCAN in our DFT code at 500 eV (PAW, Γ point, dipole correction) then relaxed it for up to 12 steps, towards 0.12 eV/Å. Atoms tagged 0 stayed where the potentials put them, and those tagged 2 moved as one body. The undoped stacks' and crystalline oxides' values were calculated beforehand in our DFT code, with the same PAW files. A threshold shift is the vacuum step of a blank, which is the same stack with a layer of HfO₂, less this stack's. The learned potential is poor for open 4f shells, so it melted Lu in place of Tm, and only the DFT relaxation tells the two apart. There Tm is trivalent, with its 4f electrons held in the core, so their levels are left out of the gap. In trials with C alone, no chain of bonds joined the silica to the hafnia in 12 of 16 cells. The shift of such a cell is that of two separate faces with the oxide between them, and not of a bonded gate stack. About half of the carbon was free CO₂.", "check_against_measurements": "This method missed its check: for six elements, differences between mean shifts were 0.32 V off, where 0.25 was allowed and predicting no change gives 0.44. That supports a large change's direction, and not its size. The other quantities are unchecked. No measured shift was compared for C. No measured shift was compared for Tm.", "limits": "There is no silicon channel, gate metal or fixed charge, and the layer was put at the interface by hand. The potentials have no explicit long-range electrostatics. PET-MAD's energies favour large dipoles more than r²SCAN's do, so it probably exaggerates differences between layers. The slab's free faces can set its gap. The melt's height is fixed by an assumed volume for each oxide, which the added thickness mostly repeats.", "note": "This is one small glass. Its step scatters from glass to glass by 0.6 to 1.2 V, depending on the layer, so only the mean of many is a prediction. A state's shares are as our DFT code divides it among the atoms, and another division would give other shares.", "caution": "Some of these results are doubtful; see the notes after them.", "zero_of_the_shifts": "The blank only adds HfO₂ to HfO₂, which should shift nothing, yet its vacuum step lies 0.26 ± 0.05 V from that of the stack with no layer, for an unknown cause. So the zero of these shifts is unsure by about that much, and those from the blank were mostly more negative than the measured ones.", "threshold_shift_of_all_cells_V": {"mean": -0.318, "standard_error": 0.092, "cells": 124, "mean_from_the_stack_with_no_layer": -0.047}, "r2SCAN": {"vacuum_step_hafnia_less_silica_eV": -1.668, "slab_gap_eV": 4.274, "highest_filled_state_shares": {"Si": 0.0, "O": 0.95, "Hf": 0.05, "C": 0.0, "Tm": 0.0}, "lowest_empty_state_shares": {"Si": 0.0, "O": 0.46, "Hf": 0.54, "C": 0.0, "Tm": 0.01}, "threshold_shift_V": 0.063, "largest_force_left_eV_per_angstrom": 0.099, "dopants": {"C": {"effective_coordination_number": 2.48, "oxygen_bond_angstrom": 1.219, "share_of_its_oxygens_on_Si": 0.2, "share_of_its_oxygens_on_Hf": 0.0}, "Tm": {"effective_coordination_number": 5.01, "oxygen_bond_angstrom": 2.193, "share_of_its_oxygens_on_Si": 0.35, "share_of_its_oxygens_on_Hf": 0.52}}, "Si_O_Si_bridges": 43, "oxygens_on_one_Si": 10, "O_O_bonds": 0}, "structure_from_the_learned_potentials": {"cell_angstrom": [10.5, 10.5, 30.0], "elements": "Si Si O O Si O O Si O Si Si Si O O O O Si Si O O O O Si O O O O O Si O Si O O O O O Si O Si O Si O O O O O O O O O Si O Si Si Si Si O Si O O O O O Si Si O O O O O O Si O Hf O Hf O O O O O O O O O Hf O Hf Hf O O O O O O Hf Hf O Hf Hf O O O O O O Hf Hf O Hf Hf Hf O O Hf O Hf O O Hf O Hf O O Hf Hf O Hf O O O O O O Hf O O O O Hf O Hf O O O C O Tm O C Tm Tm O O Tm Tm O O Tm O O O O O O", "tags": "011000010001101000101101010110100101011010111000000101110001111011010101222121111121211212211212111121122221112122212222222212112221112211221111111111111111111111111", "positions_angstrom": [[4.136, 7.156, 6.616], [7.1, 9.516, 12.028], [7.945, 9.635, 13.387], [8.192, 3.64, 8.934], [0.783, 10.255, 6.268], [3.46, 0.611, 9.3], [5.888, 6.121, 8.834], [4.496, 5.955, 11.888], [10.328, 5.417, 8.213], [1.398, 2.364, 6.761], [1.23, 7.497, 6.187], [10.184, 6.333, 13.386], [7.504, 8.262, 11.053], [1.045, 3.868, 6.337], [3.01, 2.849, 10.589], [9.166, 0.664, 9.133], [3.33, 0.616, 7.692], [4.938, 7.411, 9.231], [9.689, 5.902, 14.826], [4.761, 0.127, 7.153], [5.16, 4.93, 18.296], [4.376, 7.648, 15.584], [5.347, 4.935, 7.812], [1.72, 2.602, 13.682], [4.253, 4.158, 8.722], [5.542, 9.066, 12.325], [7.31, 9.97, 7.369], [1.246, 6.444, 10.289], [8.606, 7.069, 10.966], [4.71, 5.647, 6.497], [8.615, 3.849, 10.455], [0.608, 2.029, 8.142], [0.932, 1.259, 5.632], [1.068, 0.959, 10.445], [3.703, 7.352, 8.175], [5.041, 4.6, 11.214], [5.804, 9.42, 7.437], [5.591, 2.32, 10.207], [5.04, 6.276, 14.971], [8.168, 1.87, 6.987], [10.414, 1.672, 9.563], [9.794, 10.191, 6.864], [7.715, 3.061, 11.527], [7.075, 0.46, 11.323], [2.944, 5.57, 12.175], [0.265, 6.257, 5.744], [1.03, 7.616, 7.816], [5.348, 8.243, 6.369], [2.071, 10.156, 7.286], [5.714, 8.797, 8.941], [7.937, 3.423, 7.361], [10.037, 3.023, 10.421], [8.584, 0.428, 7.611], [2.682, 1.215, 10.617], [4.452, 3.475, 10.181], [1.474, 6.034, 11.835], [6.418, 3.913, 7.184], [10.377, 4.962, 6.65], [2.784, 7.264, 5.759], [4.524, 7.151, 10.779], [9.133, 7.155, 12.504], [0.261, 5.086, 12.429], [6.165, 0.265, 17.082], [0.256, 6.779, 8.981], [6.494, 1.984, 11.543], [8.427, 5.458, 10.746], [2.973, 2.084, 7.063], [9.53, 7.543, 9.703], [0.846, 8.879, 5.417], [9.94, 9.449, 18.182], [8.918, 4.305, 6.406], [8.732, 9.445, 14.794], [3.507, 0.356, 24.519], [10.127, 7.354, 23.056], [5.993, 2.104, 22.756], [8.94, 5.648, 20.162], [5.99, 5.603, 22.763], [5.203, 7.718, 20.938], [0.43, 5.934, 19.579], [2.379, 10.199, 15.357], [9.621, 1.574, 18.661], [4.715, 3.848, 20.901], [0.741, 9.102, 22.763], [8.15, 3.754, 16.493], [0.739, 5.605, 22.769], [0.194, 7.652, 18.364], [8.952, 0.384, 15.644], [2.214, 2.105, 24.148], [4.077, 3.856, 17.005], [8.755, 3.853, 24.524], [8.716, 2.109, 22.56], [7.422, 0.037, 20.613], [4.164, 4.999, 15.398], [3.469, 2.111, 22.564], [10.027, 0.508, 20.994], [10.126, 3.854, 23.053], [5.956, 0.349, 19.146], [9.003, 6.307, 18.019], [8.313, 5.637, 16.256], [8.601, 1.847, 20.386], [5.991, 9.103, 22.76], [1.612, 0.767, 17.738], [1.942, 3.246, 20.356], [3.467, 9.102, 22.567], [3.505, 3.854, 24.522], [8.713, 5.603, 22.567], [2.213, 5.603, 24.152], [3.404, 8.966, 20.286], [1.492, 8.654, 19.603], [7.35, 8.498, 20.752], [2.212, 9.102, 24.151], [0.628, 0.16, 19.372], [8.755, 0.356, 24.514], [8.754, 7.354, 24.526], [7.462, 9.102, 24.148], [4.238, 9.488, 18.545], [10.13, 0.354, 23.047], [6.314, 3.853, 24.573], [3.464, 5.603, 22.566], [7.464, 2.105, 24.144], [3.504, 7.353, 24.521], [4.879, 0.354, 23.049], [6.316, 0.356, 24.574], [1.064, 3.852, 24.58], [3.483, 2.051, 20.467], [7.462, 5.602, 24.151], [4.927, 10.098, 14.196], [2.09, 4.98, 19.506], [1.066, 0.355, 24.574], [1.064, 7.356, 24.583], [6.314, 7.354, 24.576], [3.989, 2.212, 15.845], [7.075, 2.05, 19.041], [4.771, 0.273, 20.885], [4.876, 3.854, 23.048], [8.716, 9.1, 22.565], [4.306, 1.903, 18.623], [9.239, 7.575, 20.699], [0.742, 2.106, 22.76], [4.876, 7.352, 23.05], [2.343, 4.394, 17.676], [5.152, 5.658, 20.111], [7.075, 6.221, 20.104], [6.792, 8.828, 18.88], [10.269, 8.955, 14.614], [0.636, 2.257, 13.412], [6.483, 6.222, 15.744], [2.276, 8.188, 14.819], [3.586, 8.624, 13.157], [4.65, 9.27, 13.255], [6.133, 8.613, 16.819], [3.936, 1.495, 13.77], [3.14, 0.665, 12.025], [1.194, 7.933, 16.736], [8.085, 1.752, 17.105], [3.565, 0.501, 17.01], [10.067, 1.9, 13.202], [1.15, 7.135, 13.123], [0.437, 10.135, 16.307], [2.362, 0.341, 20.43], [5.204, 6.276, 13.321], [7.905, 8.445, 15.772], [9.325, 3.773, 20.739], [5.645, 2.144, 12.88], [3.313, 6.532, 19.816]]}, "structure_after_r2SCAN": {"cell_angstrom": [10.5, 10.5, 30.0], "elements": "Si Si O O Si O O Si O Si Si Si O O O O Si Si O O O O Si O O O O O Si O Si O O O O O Si O Si O Si O O O O O O O O O Si O Si Si Si Si O Si O O O O O Si Si O O O O O O Si O Hf O Hf O O O O O O O O O Hf O Hf Hf O O O O O O Hf Hf O Hf Hf O O O O O O Hf Hf O Hf Hf Hf O O Hf O Hf O O Hf O Hf O O Hf Hf O Hf O O O O O O Hf O O O O Hf O Hf O O O C O Tm O C Tm Tm O O Tm Tm O O Tm O O O O O O", "tags": "011000010001101000101101010110100101011010111000000101110001111011010101222121111121211212211212111121122221112122212222222212112221112211221111111111111111111111111", "positions_angstrom": [[4.136, 7.156, 6.616], [7.032, 9.462, 11.808], [7.913, 9.62, 13.126], [8.192, 3.64, 8.934], [0.783, 10.255, 6.268], [3.46, 0.611, 9.3], [5.888, 6.121, 8.834], [4.449, 5.905, 11.846], [10.328, 5.417, 8.213], [1.398, 2.364, 6.761], [1.23, 7.497, 6.187], [10.116, 6.28, 13.295], [7.383, 8.124, 10.939], [1.045, 3.868, 6.337], [3.008, 2.819, 10.585], [9.166, 0.664, 9.133], [3.33, 0.616, 7.692], [4.938, 7.411, 9.231], [9.613, 5.845, 14.728], [4.761, 0.127, 7.153], [5.139, 4.928, 18.077], [4.12, 7.548, 15.478], [5.347, 4.935, 7.812], [1.998, 2.847, 13.541], [4.253, 4.158, 8.722], [5.461, 9.131, 12.157], [7.31, 9.97, 7.369], [1.254, 6.435, 10.253], [8.544, 6.997, 10.907], [4.71, 5.647, 6.497], [8.62, 3.793, 10.453], [0.608, 2.029, 8.142], [0.932, 1.259, 5.632], [1.055, 0.924, 10.428], [3.703, 7.352, 8.175], [5.035, 4.544, 11.221], [5.804, 9.42, 7.437], [5.587, 2.302, 10.136], [4.861, 6.211, 14.901], [8.168, 1.87, 6.987], [10.418, 1.657, 9.555], [9.794, 10.191, 6.864], [7.73, 2.946, 11.488], [7.052, 0.366, 11.036], [2.902, 5.501, 12.126], [0.265, 6.257, 5.744], [1.03, 7.616, 7.816], [5.348, 8.243, 6.369], [2.071, 10.156, 7.286], [5.714, 8.797, 8.941], [7.937, 3.423, 7.361], [10.058, 3.007, 10.416], [8.584, 0.428, 7.611], [2.66, 1.193, 10.601], [4.445, 3.446, 10.163], [1.442, 5.978, 11.782], [6.418, 3.913, 7.184], [10.377, 4.962, 6.65], [2.784, 7.264, 5.759], [4.486, 7.106, 10.753], [9.066, 7.124, 12.439], [0.21, 5.036, 12.344], [5.966, 0.293, 16.854], [0.256, 6.779, 8.981], [6.511, 1.87, 11.42], [8.393, 5.387, 10.747], [2.973, 2.084, 7.063], [9.5, 7.503, 9.686], [0.846, 8.879, 5.417], [9.753, 9.423, 17.891], [8.918, 4.305, 6.406], [8.629, 9.41, 14.557], [3.158, 0.359, 24.248], [9.778, 7.356, 22.785], [5.644, 2.107, 22.485], [8.745, 5.664, 19.894], [5.642, 5.606, 22.492], [4.958, 7.739, 20.673], [0.258, 5.918, 19.344], [2.253, 10.297, 15.112], [9.346, 1.529, 18.375], [4.283, 3.919, 20.599], [0.393, 9.105, 22.492], [7.9, 3.771, 16.276], [0.39, 5.608, 22.498], [0.051, 7.645, 18.103], [8.754, 0.36, 15.391], [1.865, 2.108, 23.877], [3.975, 3.779, 16.937], [8.407, 3.856, 24.253], [8.367, 2.112, 22.289], [7.169, 0.028, 20.354], [4.073, 4.88, 15.285], [3.12, 2.114, 22.293], [9.737, 0.508, 20.728], [9.778, 3.857, 22.782], [5.735, 0.327, 18.925], [8.819, 6.302, 17.807], [8.131, 5.638, 16.061], [8.344, 1.86, 20.103], [5.643, 9.106, 22.489], [1.399, 0.797, 17.549], [1.575, 3.137, 20.109], [3.119, 9.105, 22.296], [3.156, 3.856, 24.251], [8.365, 5.606, 22.296], [1.864, 5.606, 23.881], [3.156, 8.948, 20.032], [1.247, 8.636, 19.395], [7.112, 8.461, 20.475], [1.864, 9.105, 23.88], [0.361, 0.142, 19.138], [8.407, 0.359, 24.243], [8.405, 7.357, 24.255], [7.113, 9.105, 23.877], [4.022, 9.502, 18.326], [9.781, 0.357, 22.776], [5.965, 3.855, 24.302], [3.115, 5.606, 22.295], [7.115, 2.108, 23.873], [3.155, 7.356, 24.25], [4.531, 0.357, 22.778], [5.968, 0.359, 24.303], [0.715, 3.855, 24.309], [3.158, 2.024, 20.212], [7.113, 5.605, 23.88], [4.973, 9.851, 14.212], [1.908, 4.945, 19.44], [0.718, 0.358, 24.303], [0.715, 7.359, 24.312], [5.965, 7.357, 24.305], [3.926, 2.18, 15.706], [6.814, 2.061, 18.791], [4.501, 0.289, 20.632], [4.527, 3.856, 22.777], [8.367, 9.103, 22.294], [4.071, 1.957, 18.402], [9.043, 7.566, 20.496], [0.393, 2.108, 22.489], [4.528, 7.354, 22.779], [2.263, 4.383, 17.629], [4.953, 5.695, 19.845], [6.878, 6.286, 19.897], [6.573, 8.822, 18.6], [10.183, 8.955, 14.426], [0.884, 2.499, 13.465], [6.303, 6.293, 15.661], [2.128, 8.238, 14.647], [3.565, 8.552, 13.034], [4.641, 9.162, 13.162], [5.953, 8.645, 16.476], [3.982, 1.33, 13.723], [3.098, 0.599, 11.993], [1.116, 7.996, 16.55], [7.79, 1.732, 16.82], [3.355, 0.501, 16.85], [10.289, 2.137, 13.447], [1.083, 7.082, 13.032], [0.257, 10.247, 16.063], [2.089, 0.304, 20.201], [5.135, 6.258, 13.271], [7.783, 8.4, 15.494], [9.064, 3.779, 20.485], [5.718, 1.9, 12.797], [3.129, 6.562, 19.526]]}, "notes_on_the_results": {"known_limit": "Where our DFT code holds a lanthanide's 4f shell in the core, it uses pslibrary's PAW files with an added f projector. That projector was set by agreement with VASP, so a repeat in VASP isn't wholly independent. "}, "run_times": ["melt and quench of 2 cells with the learned potential PET-MAD, 64 runs (165 atoms): 2,733 to 6,020 s each on 4 vCPUs (AMD EPYC).", "r²SCAN relaxation in our DFT code, 126 runs (165 atoms): 150 to 1,183 s each on 16 vCPUs (AMD EPYC, Intel Xeon).", "HSE06 single point in our DFT code, 4 runs (165 atoms): 540 to 1,807 s each on 16 vCPUs (AMD EPYC, Intel Xeon)."]}